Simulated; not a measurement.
{"formula": "Rb2Au2P2S6", "space_group": "C2/m", "property": "effective masses", "method": {"name": "r²SCAN+rVV10 without spin–orbit coupling or phonons, as the bare bands' conductivity masses, averaged over each edge's carriers at 300 K", "program": "The DFT code and BoltzTraP2 26.3.1", "known_error": "In our tests against HSE06 with spin–orbit coupling, r²SCAN's mean masses were 8% off for the electrons of 12 semiconductors and 13% off for the holes of nine, which were mostly too light."}, "notes": ["A carrier's mass is the harmonic mean over directions.", "The distance to the next band is the least at one k-point, among the states within 0.1 eV of the edge.", "Spin–orbit coupling on its heavy atoms can change the masses markedly.", "Coordinates of k are in the reciprocal axes of the conventional cell.", "The remaining notes are on the crystal's structure and ground state.", "The gap in r²SCAN+rVV10 is typically 20 to 30% too narrow, by our tests."], "values": {"electron_mass_mₑ": 0.35, "electron_masses_by_direction_mₑ": {"along b": 0.2, "at 2° from c": 0.3, "at 2° from the normal to the bc plane": 3.3}, "electron_density_of_states_mass_mₑ": 0.79, "effective_density_of_conduction_states_at_300_K_per_cm3": 1.8e+19, "conduction_bottom_at": "near k = (0.33, 0, −0.53)", "distance_to_the_next_conduction_band_eV": 0.71, "hole_mass_mₑ": 1.3, "hole_masses_by_direction_mₑ": {"along b": 0.64, "at 4° from the normal to the ab plane": 1.9, "at 4° from a": 3.4}, "hole_density_of_states_mass_mₑ": 2.5, "effective_density_of_valence_states_at_300_K_per_cm3": 9.9e+19, "valence_top_at": "zone-boundary point k = (1, 0, −0.5)", "distance_to_the_next_valence_band_eV": 0.16}, "structure": {"cell": {"a": 12.083, "b": 6.899, "c": 7.879, "beta": 114.35}, "sites": [["Rb", "4i", 0.2042, 0, 0.7343], ["Au", "4g", 0, 0.244, 0], ["P", "4i", 0.4726, 0, 0.3446], ["S", "4i", 0.2937, 0, 0.2085], ["S", "8j", 0.0604, 0.2517, 0.3177]], "relaxed_in": "r²SCAN+rVV10", "starting_structure": "a calculated one from the Open Quantum Materials Database"}, "ground_state": {"method": "r²SCAN+rVV10", "program": "dft", "energy_above_hull_meV_per_atom": 0, "magnetic_order": "none"}, "run_times": {"this_property": ["r²SCAN+rVV10 single point with band energies, 6 runs (12 atoms, 30 k-points): from 8 s (bands at 197 k-points) to 17 s (bands at 320 k-points) on 16 vCPUs, summing to 70 s.", "r²SCAN+rVV10 single point with band energies (12 atoms, 30 k-points, bands at 1 k-point): 10 s on 4 vCPUs (Intel Xeon).", "BoltzTraP2, band interpolation and Boltzmann transport (12 atoms, 4 bands, 734 irreducible k-points): 33 s on 4 vCPUs (AMD EPYC).", "Together these used 22 vCPU-minutes."]}}